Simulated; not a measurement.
{"formula": "Ag3S2", "space_group": "Fdd2", "property": "band gap", "method": {"name": "HSE06, without phonons or spin–orbit coupling", "program": "dft", "known_error": "In our tests HSE06 closed several narrow gaps, of up to 0.3 eV, and an optical one of 0.75 eV. A zero can also be false where the real crystal has a lower symmetry."}, "notes": ["The calculation keeps the crystal's symmetry, so it could miss a gap that needs orbitals or charges to order, or atoms to pair."], "values": {"band_gap_eV": 0.0}, "structure": {"cell": {"a": 12.924, "b": 16.618, "c": 3.769}, "sites": [["Ag", "8a", 0, 0, 0], ["Ag", "16b", 0.0458, 0.1554, 0.3782], ["S", "16b", 0.1213, 0.2744, 0.7597]], "relaxed_in": "r²SCAN", "starting_structure": "a calculated one from the Alexandria database"}, "ground_state": {"method": "r²SCAN", "program": "dft", "energy_above_hull_meV_per_atom": 69, "band_gap_eV": 0.0, "magnetic_order": "none"}, "run_times": {"this_property": ["HSE06 single point with band energies (10 atoms, 162 k-points, bands at 6 k-points): 71 s on 16 vCPUs (AMD EPYC).", "HSE06 single point (10 atoms, 162 k-points): 27 s on 16 vCPUs (AMD EPYC).", "Together these used 26 vCPU-minutes."]}}